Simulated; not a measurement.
{"material": "amorphous SiO₂/largely crystalline HfO₂ with an oxide layer of 75% Ce and 25% Dy", "family": "dipole layers between amorphous silica and largely crystalline hafnia", "design": {"dopant": "Ce", "codopant": "Dy", "share": 25}, "added_cations_1e14_per_cm2": {"Ce": 5.44, "Dy": 1.81}, "method": "Learned potentials made this structure. NEP89 quenched the two films, and PET-MAD relaxed them, and then, with every mass set to 25 u, melted the middle of the stack at 5000 K, held it at 3200 K for 4.5 ps, cooled it to 1400 K in 9 ps and then to 100 K, and relaxed it. r²SCAN in our DFT code at 500 eV (PAW, Γ point, dipole correction) then relaxed it for up to 12 steps, towards 0.12 eV/Å. Atoms tagged 0 stayed where the potentials put them, and those tagged 2 moved as one body. The undoped stacks' and crystalline oxides' values were calculated beforehand in our DFT code, with the same PAW files. A threshold shift is the vacuum step of a blank, which is the same stack with a layer of HfO₂, less this stack's. The learned potential is poor for open 4f shells, so it melted Y in place of Dy, and only the DFT relaxation tells the two apart. There Dy is trivalent, with its 4f electrons held in the core, so their levels are left out of the gap.", "check_against_measurements": "This method missed its check: for six elements, differences between mean shifts were 0.32 V off, where 0.25 was allowed and predicting no change gives 0.44. That supports a large change's direction, and not its size. The other quantities are unchecked. No measured shift was compared for Ce. Measured with Dy alone, in other stacks: about −0.25 V from a 1 nm cap, of which an unknown share reached the interface (Van Elshocht et al., Journal of Vacuum Science and Technology B 27, 209, 2009).", "limits": "There is no silicon channel, gate metal or fixed charge, and the layer was put at the interface by hand. The potentials have no explicit long-range electrostatics. PET-MAD's energies favour large dipoles more than r²SCAN's do, so it probably exaggerates differences between layers. The slab's free faces can set its gap. The melt's height is fixed by an assumed volume for each oxide, which the added thickness mostly repeats.", "note": "This is one small glass. Its step scatters from glass to glass by 0.6 to 1.2 V, depending on the layer, so only the mean of many is a prediction. A state's shares are as our DFT code divides it among the atoms, and another division would give other shares.", "caution": "Some of these results are doubtful; see the notes after them.", "zero_of_the_shifts": "The blank only adds HfO₂ to HfO₂, which should shift nothing, yet its vacuum step lies 0.26 ± 0.05 V from that of the stack with no layer, for an unknown cause. So the zero of these shifts is unsure by about that much, and those from the blank were mostly more negative than the measured ones.", "threshold_shift_of_all_cells_V": {"mean": -0.391, "standard_error": 0.057, "cells": 126, "mean_from_the_stack_with_no_layer": -0.13}, "r2SCAN": {"vacuum_step_hafnia_less_silica_eV": 0.012, "slab_gap_eV": 0.421, "highest_filled_state_shares": {"O": 0.95, "Si": 0.0, "Hf": 0.05, "Ce": 0.0, "Dy": 0.0}, "lowest_empty_state_shares": {"O": 0.04, "Si": 0.0, "Hf": 0.0, "Ce": 0.96, "Dy": 0.0}, "threshold_shift_V": -1.429, "largest_force_left_eV_per_angstrom": 0.091, "dopants": {"Ce": {"effective_coordination_number": 4.43, "oxygen_bond_angstrom": 2.204, "share_of_its_oxygens_on_Si": 0.56, "share_of_its_oxygens_on_Hf": 0.44}, "Dy": {"effective_coordination_number": 5.47, "oxygen_bond_angstrom": 2.251, "share_of_its_oxygens_on_Si": 0.5, "share_of_its_oxygens_on_Hf": 0.5}}, "Si_O_Si_bridges": 37, "oxygens_on_one_Si": 22, "O_O_bonds": 0}, "structure_from_the_learned_potentials": {"cell_angstrom": [10.5, 10.5, 30.0], "elements": "O O O O O O Si O O O O O Si Si O O Si O O Si O O Si Si O O O Si O Si Si O O O O O Si O O O Si O O Si Si Si O Si Si Si Si Si O O Si Si O O O O O Si O O Si O O O O O O O Hf O Hf Hf O Hf Hf Hf O Hf O O O O O O O Hf Hf O Hf Hf O O O O Hf O O O Hf O O O O Hf O O O O O Hf O O O Hf Hf Hf O Hf O O O Hf Hf O O O O O O O O O O Hf Hf O O O Hf O O Ce Ce O O Ce O Ce O O O Dy O O O O O O Ce Ce O O Dy", "tags": "11011101000011110100001111110101011001101010001011111001111110011000000121112121222212212121211121221121211211122111211112222122112212222121112211111111111111111111111", "positions_angstrom": [[10.05, 1.07, 19.118], [2.748, 0.74, 13.691], [5.738, 10.232, 6.529], [8.238, 4.97, 16.969], [4.074, 4.206, 11.114], [5.1, 2.28, 9.817], [6.43, 6.566, 7.757], [1.88, 5.488, 11.551], [1.25, 0.537, 7.642], [0.655, 1.933, 5.522], [3.642, 8.702, 6.967], [6.142, 5.999, 9.279], [5.302, 3.179, 11.17], [5.218, 7.0, 10.231], [10.068, 1.243, 9.365], [8.229, 0.244, 13.669], [0.728, 7.141, 8.158], [2.347, 2.073, 9.474], [9.621, 7.134, 5.611], [8.644, 1.46, 8.496], [10.139, 5.967, 7.916], [3.02, 0.403, 5.849], [6.76, 5.258, 16.298], [6.881, 9.937, 14.156], [9.096, 4.694, 11.01], [1.916, 8.127, 12.126], [10.161, 6.88, 11.836], [2.89, 4.398, 12.208], [0.461, 9.756, 5.416], [7.224, 8.285, 11.68], [0.999, 1.764, 8.679], [4.815, 6.586, 11.739], [2.16, 6.698, 7.506], [1.048, 7.332, 9.73], [6.698, 4.001, 11.153], [4.944, 6.432, 7.043], [1.363, 0.512, 6.026], [7.996, 2.647, 9.389], [8.468, 9.188, 11.261], [7.773, 0.113, 8.27], [3.795, 1.325, 9.682], [8.379, 9.39, 6.1], [0.303, 9.456, 13.795], [7.14, 9.61, 7.157], [4.124, 10.233, 6.906], [3.674, 7.267, 7.678], [8.546, 2.279, 11.962], [10.28, 2.947, 6.506], [1.182, 6.926, 11.294], [9.01, 5.824, 12.214], [1.545, 8.372, 13.723], [8.162, 3.386, 10.828], [2.229, 2.923, 12.326], [0.056, 8.493, 7.563], [9.87, 8.713, 6.11], [4.856, 0.295, 19.648], [3.502, 4.855, 13.649], [1.086, 6.891, 14.232], [1.878, 6.26, 17.005], [7.627, 6.756, 12.136], [1.114, 0.736, 11.596], [9.252, 5.818, 6.559], [8.962, 2.128, 7.044], [6.158, 8.313, 10.479], [2.499, 1.306, 12.252], [9.746, 4.379, 5.915], [3.961, 7.389, 9.273], [6.796, 8.162, 7.82], [7.65, 5.815, 6.965], [4.055, 0.388, 8.4], [0.745, 3.134, 7.822], [3.612, 0.732, 11.175], [5.144, 6.582, 23.054], [0.333, 0.88, 16.777], [5.126, 5.558, 19.219], [10.416, 8.012, 20.446], [5.143, 2.698, 24.527], [8.471, 5.902, 19.085], [3.393, 3.994, 24.157], [6.665, 8.579, 17.206], [1.644, 2.699, 24.529], [6.895, 9.245, 24.154], [10.394, 0.215, 22.768], [6.894, 2.744, 22.572], [6.408, 8.84, 13.028], [5.146, 7.95, 24.525], [5.143, 10.391, 24.579], [6.708, 6.816, 15.833], [3.392, 2.744, 22.572], [1.164, 4.983, 18.613], [3.394, 9.245, 24.154], [3.662, 2.469, 16.042], [6.891, 3.994, 24.157], [0.012, 2.608, 20.482], [4.168, 9.63, 20.453], [1.632, 6.885, 20.932], [3.394, 0.216, 22.765], [3.641, 1.194, 18.962], [8.642, 6.581, 23.055], [10.397, 7.995, 22.568], [7.023, 4.79, 19.84], [5.492, 1.316, 20.774], [10.394, 9.242, 24.156], [5.553, 4.819, 17.309], [3.395, 5.467, 22.768], [6.34, 4.476, 14.888], [8.375, 9.747, 17.654], [1.643, 6.58, 23.052], [0.534, 4.177, 16.774], [10.387, 6.63, 18.791], [8.865, 6.63, 20.879], [8.644, 7.95, 24.526], [8.643, 10.391, 24.584], [8.155, 0.206, 19.364], [3.22, 4.595, 18.666], [6.863, 7.038, 18.524], [10.395, 2.742, 22.575], [3.108, 7.89, 16.729], [1.544, 0.477, 18.502], [3.042, 2.971, 20.188], [1.455, 2.627, 18.683], [5.145, 1.331, 23.054], [3.395, 7.994, 22.57], [1.643, 5.14, 24.58], [5.143, 5.14, 24.581], [6.81, 2.914, 20.429], [1.644, 1.331, 23.056], [8.645, 2.7, 24.529], [8.565, 1.806, 20.988], [3.894, 7.288, 18.555], [8.64, 5.14, 24.583], [6.892, 5.467, 22.767], [1.462, 4.168, 20.599], [6.897, 7.995, 22.569], [1.643, 7.949, 24.524], [6.896, 0.219, 22.766], [1.645, 10.39, 24.582], [3.29, 7.93, 20.416], [10.393, 3.994, 24.158], [1.421, 9.227, 19.636], [4.827, 6.649, 20.88], [7.491, 2.136, 18.705], [8.646, 1.332, 23.058], [10.391, 5.467, 22.769], [2.448, 9.794, 17.134], [5.204, 6.477, 13.838], [9.523, 2.619, 17.294], [5.438, 2.384, 12.575], [4.894, 3.783, 20.32], [3.379, 4.365, 16.136], [8.427, 2.154, 15.52], [9.731, 0.208, 11.983], [9.705, 4.073, 19.208], [5.828, 0.578, 14.55], [4.888, 8.983, 16.458], [3.751, 0.289, 15.443], [7.471, 9.167, 15.412], [9.818, 7.84, 16.189], [1.669, 1.476, 20.918], [6.098, 10.162, 18.784], [2.818, 8.698, 14.688], [9.1, 5.194, 13.687], [7.13, 2.534, 13.908], [10.214, 6.045, 15.57], [4.095, 6.435, 15.604], [8.977, 9.357, 20.472], [9.591, 9.923, 15.681]]}, "structure_after_r2SCAN": {"cell_angstrom": [10.5, 10.5, 30.0], "elements": "O O O O O O Si O O O O O Si Si O O Si O O Si O O Si Si O O O Si O Si Si O O O O O Si O O O Si O O Si Si Si O Si Si Si Si Si O O Si Si O O O O O Si O O Si O O O O O O O Hf O Hf Hf O Hf Hf Hf O Hf O O O O O O O Hf Hf O Hf Hf O O O O Hf O O O Hf O O O O Hf O O O O O Hf O O O Hf Hf Hf O Hf O O O Hf Hf O O O O O O O O O O Hf Hf O O O Hf O O Ce Ce O O Ce O Ce O O O Dy O O O O O O Ce Ce O O Dy", "tags": "11011101000011110100001111110101011001101010001011111001111110011000000121112121222212212121211121221121211211122111211112222122112212222121112211111111111111111111111", "positions_angstrom": [[9.813, 0.874, 19.106], [2.626, 0.698, 13.702], [5.738, 10.232, 6.529], [8.017, 4.832, 16.931], [4.003, 4.196, 11.046], [5.067, 2.224, 9.849], [6.43, 6.566, 7.757], [1.784, 5.425, 11.5], [1.25, 0.537, 7.642], [0.655, 1.933, 5.522], [3.642, 8.702, 6.967], [6.142, 5.999, 9.279], [5.222, 3.164, 11.166], [5.199, 6.98, 10.229], [10.064, 1.253, 9.351], [8.069, 0.151, 13.69], [0.728, 7.141, 8.158], [2.339, 2.063, 9.482], [9.621, 7.134, 5.611], [8.644, 1.46, 8.496], [10.139, 5.967, 7.916], [3.02, 0.403, 5.849], [6.548, 5.136, 16.269], [6.712, 9.853, 14.152], [9.032, 4.615, 11.017], [1.81, 8.051, 12.161], [10.074, 6.814, 11.805], [2.818, 4.359, 12.145], [0.461, 9.756, 5.416], [7.152, 8.222, 11.703], [0.999, 1.764, 8.679], [4.763, 6.557, 11.727], [2.16, 6.698, 7.506], [1.018, 7.335, 9.734], [6.635, 3.943, 11.193], [4.944, 6.432, 7.043], [1.363, 0.512, 6.026], [7.949, 2.603, 9.407], [8.405, 9.14, 11.334], [7.773, 0.113, 8.27], [3.761, 1.278, 9.701], [8.379, 9.39, 6.1], [0.15, 9.352, 13.804], [7.14, 9.61, 7.157], [4.124, 10.233, 6.906], [3.674, 7.267, 7.678], [8.441, 2.193, 11.99], [10.28, 2.947, 6.506], [1.098, 6.874, 11.283], [8.931, 5.759, 12.203], [1.385, 8.25, 13.749], [8.093, 3.314, 10.859], [2.182, 2.878, 12.29], [0.056, 8.493, 7.563], [9.87, 8.713, 6.11], [4.615, 0.086, 19.616], [3.423, 4.818, 13.585], [0.933, 6.77, 14.251], [1.683, 6.111, 17.004], [7.552, 6.689, 12.117], [1.018, 0.716, 11.61], [9.252, 5.818, 6.559], [8.962, 2.128, 7.044], [6.123, 8.296, 10.476], [2.428, 1.256, 12.255], [9.746, 4.379, 5.915], [3.961, 7.389, 9.273], [6.796, 8.162, 7.82], [7.65, 5.815, 6.965], [4.055, 0.388, 8.4], [0.745, 3.134, 7.822], [3.531, 0.655, 11.177], [4.885, 6.327, 23.022], [0.098, 0.756, 16.768], [4.882, 5.358, 19.206], [10.172, 7.8, 20.428], [4.884, 2.443, 24.495], [8.216, 5.716, 19.069], [3.134, 3.739, 24.125], [6.45, 8.447, 17.212], [1.385, 2.444, 24.498], [6.636, 8.99, 24.123], [10.135, -0.04, 22.737], [6.634, 2.49, 22.541], [6.283, 8.744, 13.024], [4.887, 7.695, 24.493], [4.884, 10.136, 24.547], [6.497, 6.698, 15.804], [3.133, 2.488, 22.54], [0.927, 4.845, 18.688], [3.135, 8.99, 24.123], [3.476, 2.368, 16.054], [6.632, 3.739, 24.125], [-0.237, 2.405, 20.477], [3.957, 9.409, 20.422], [1.381, 6.622, 20.844], [3.135, -0.038, 22.733], [3.393, 0.984, 18.947], [8.383, 6.326, 23.023], [10.138, 7.74, 22.536], [6.77, 4.581, 19.781], [5.269, 1.103, 20.725], [10.135, 8.987, 24.124], [5.315, 4.684, 17.243], [3.136, 5.212, 22.736], [6.173, 4.404, 14.823], [8.16, 9.606, 17.64], [1.384, 6.326, 23.021], [0.323, 4.057, 16.808], [10.115, 6.468, 18.725], [8.623, 6.414, 20.85], [8.385, 7.694, 24.494], [8.384, 10.136, 24.552], [7.922, 0.025, 19.37], [2.981, 4.401, 18.637], [6.642, 6.878, 18.487], [10.136, 2.487, 22.543], [2.895, 7.768, 16.738], [1.305, 0.291, 18.539], [2.802, 2.761, 20.195], [1.199, 2.45, 18.68], [4.886, 1.076, 23.022], [3.136, 7.739, 22.538], [1.384, 4.885, 24.548], [4.884, 4.886, 24.55], [6.56, 2.714, 20.416], [1.384, 1.076, 23.025], [8.386, 2.445, 24.498], [8.316, 1.583, 20.957], [3.67, 7.112, 18.53], [8.381, 4.885, 24.551], [6.633, 5.212, 22.735], [1.238, 3.948, 20.62], [6.638, 7.74, 22.537], [1.384, 7.694, 24.492], [6.637, -0.036, 22.735], [1.386, 10.135, 24.55], [3.043, 7.722, 20.405], [10.134, 3.74, 24.127], [1.19, 9.019, 19.635], [4.566, 6.417, 20.849], [7.299, 1.974, 18.682], [8.387, 1.077, 23.026], [10.132, 5.212, 22.737], [2.209, 9.65, 17.124], [5.036, 6.4, 13.856], [9.327, 2.462, 17.32], [5.255, 2.381, 12.581], [4.653, 3.572, 20.285], [3.138, 4.26, 16.183], [8.188, 2.089, 15.51], [9.657, 0.146, 12.07], [9.487, 3.908, 19.213], [5.632, 0.476, 14.514], [4.676, 8.851, 16.447], [3.563, 0.184, 15.486], [7.252, 9.059, 15.411], [9.66, 7.749, 16.19], [1.414, 1.242, 20.872], [5.863, 9.982, 18.74], [2.659, 8.615, 14.692], [8.992, 5.129, 13.675], [6.939, 2.438, 13.912], [10.036, 5.915, 15.612], [3.883, 6.322, 15.584], [8.752, 9.158, 20.441], [9.374, 9.783, 15.697]]}, "notes_on_the_results": {"known_limit": "Where our DFT code holds a lanthanide's 4f shell in the core, it uses pslibrary's PAW files with an added f projector. That projector was set by agreement with VASP, so a repeat in VASP isn't wholly independent. "}, "run_times": ["melt and quench of 2 cells with the learned potential PET-MAD, 64 runs (167 atoms): 2,269 to 6,037 s each on 4 vCPUs (AMD EPYC, Intel Xeon).", "r²SCAN relaxation in our DFT code, 127 runs (167 atoms): 453 to 4,989 s each on 16 vCPUs (AMD EPYC, Intel Xeon).", "HSE06 single point in our DFT code, 4 runs (167 atoms): 740 to 1,771 s each on 16 vCPUs (Intel Xeon).", "r²SCAN relaxation in our DFT code, with no result as it passed its time limit: 21,604 s on 16 vCPUs (Intel Xeon)."]}